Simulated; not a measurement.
{"material": "amorphous Co₅₂Fe₃₃B₁₅", "nominal_atomic_percent": {"B": 15.0, "Co": 52.0, "Fe": 33.0}, "how_its_cells_were_made": "The learned potential PET-OMat-S 1.0 cooled 4 melts of about 100 atoms (starting temperature 2500 to 2700 K) at 70 to 74 K/ps, with its pressure corrected to DFT's, to 45% of their starting temperature, and then to 300 K in a few ps. VASP, in r²SCAN at one k-point, with collinear spin from a ferromagnetic start, then relaxed each glass's atoms and volume at 0 K. So fast a quench leaves more disorder than a real glass has, and the composition may really crystallise or unmix.", "cell": "Number 4 of 4. One cell's values scatter about the glass's.", "atoms_in_the_cell": {"B": 15, "Co": 53, "Fe": 34}, "structure": {"method": "A learned potential's quench, relaxed in r²SCAN by VASP.", "cubic_cell_side_angstrom": 10.209, "positions_angstrom": {"B": [[0.51, 9.23, 5.35], [9.35, 5.17, 8.83], [8.65, 6.29, 1.46], [7.81, 1.44, 5.26], [7.83, 7.55, 7.82], [5.75, 3.14, 5.53], [5.69, 7.13, 10.2], [9.98, 2.4, 7.66], [2.67, 7.0, 5.45], [2.97, 2.31, 0.79], [8.09, 0.23, 0.85], [2.98, 9.76, 3.59], [0.42, 9.04, 8.66], [6.84, 3.12, 10.08], [7.97, 5.22, 5.67]], "Co": [[5.87, 5.06, 9.75], [1.56, 5.55, 8.45], [2.31, 0.89, 2.24], [4.45, 2.26, 2.18], [6.28, 8.19, 3.44], [1.99, 3.32, 4.95], [8.18, 4.7, 0.16], [4.68, 7.34, 5.62], [4.78, 9.98, 2.51], [7.67, 3.26, 6.13], [6.05, 3.18, 7.98], [0.71, 4.5, 1.96], [0.33, 2.4, 3.18], [2.5, 3.31, 2.61], [9.7, 4.39, 7.02], [4.68, 0.95, 8.38], [2.48, 1.89, 9.0], [6.46, 1.44, 1.4], [1.02, 9.04, 3.08], [6.85, 4.37, 4.16], [0.27, 3.59, 9.36], [4.62, 9.18, 7.06], [9.72, 7.12, 8.46], [8.33, 8.3, 1.81], [4.84, 9.67, 4.81], [9.26, 6.68, 6.08], [5.68, 6.96, 8.09], [3.44, 5.17, 5.87], [4.66, 7.5, 1.68], [9.81, 0.37, 1.92], [0.16, 8.21, 0.73], [2.58, 9.07, 5.56], [2.55, 9.59, 8.25], [1.85, 7.69, 9.45], [1.24, 5.6, 6.17], [4.15, 4.92, 1.78], [0.86, 7.33, 4.65], [8.35, 1.05, 7.16], [6.62, 6.18, 1.72], [4.05, 3.02, 6.54], [8.68, 4.48, 2.43], [2.42, 4.22, 0.15], [3.27, 7.05, 7.53], [2.25, 5.46, 3.77], [1.1, 7.99, 7.02], [8.94, 8.43, 4.18], [10.19, 6.67, 2.71], [7.49, 0.0, 2.95], [8.27, 3.11, 8.59], [2.15, 6.56, 1.63], [1.48, 0.82, 4.59], [7.14, 9.73, 5.33], [3.32, 7.76, 3.61]], "Fe": [[9.97, 2.43, 5.59], [8.67, 2.45, 0.95], [9.42, 0.4, 4.59], [8.64, 9.2, 9.44], [6.91, 1.09, 9.32], [6.34, 3.78, 1.89], [7.63, 5.45, 7.76], [3.86, 4.61, 8.27], [9.7, 1.12, 9.31], [4.4, 8.68, 9.42], [6.72, 9.32, 7.92], [7.99, 6.36, 3.74], [6.35, 9.1, 0.72], [1.33, 10.18, 0.05], [5.16, 6.05, 3.74], [5.88, 1.22, 6.43], [4.39, 3.83, 4.09], [3.73, 6.31, 9.98], [6.08, 1.76, 3.95], [2.8, 8.82, 1.35], [9.03, 9.0, 6.75], [3.01, 1.03, 6.6], [6.99, 7.39, 5.86], [4.1, 0.55, 0.38], [4.74, 2.94, 10.02], [7.7, 7.02, 9.87], [1.7, 3.33, 7.29], [9.95, 4.74, 4.45], [3.71, 1.49, 4.34], [0.64, 0.49, 7.05], [5.73, 5.11, 6.31], [8.28, 2.42, 3.47], [0.95, 2.28, 0.88], [0.22, 5.89, 0.23]]}}, "density": {"method": "The volume that VASP's r²SCAN gave after the learned potential's quench.", "known_error": "Against 31 measured amorphous metals it was 3% high on average, and its root-mean-square error in a change was 9%.", "g_per_cm3": 8.09}}